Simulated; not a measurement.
{"guest": "Ir", "face": "TiSi(210)", "about": "Ir in place of Si, from the face inwards. That bears on whether it gathers at the face of a growing film of TiSi, or is buried in it. The face was cut from the crystal with a = 6.52, b = 3.63, c = 4.99 Å, with Si and Ti outermost.", "method": "Plane-wave PAW DFT in VASP 6.6.1, with its usual datasets at 450 eV. rev-vdW-DF2 made the structures, from the proposals of the learned potential PET-MAD. RPBE, BEEF-vdW and r²SCAN+rVV10 are single points on those, with all lengths scaled to each one's own lattice. The face is an ideal one, in a small cell with no other defect, and energies are electronic unless they say otherwise. The slab is Ti40Si40, 10.6 Å thick with its lowest 24 atoms held, in a cell of 0.97 nm² by 24 Å. Its k-mesh is 2×2 shifted for structures and 3×4 shifted for energies, which are extrapolated from a Gaussian smearing of 0.2 eV, and have a dipole correction. The slab's runs have no spin, and each state was tested for a magnet from one start in rev-vdW-DF2. Against rev-vdW-DF2's, lengths are +1.0% in RPBE, +0.1% in BEEF-vdW, -0.2% in r²SCAN+rVV10. The guest is counted from solid Ir, and the atom that it replaces from solid Si, which needn't be in equilibrium with this compound.", "search": "One Si atom was replaced in each of 4 of its planes. At each site, PET-MAD relaxed 32 starts up to 1.5 Å off the site, and DFT the lowest one or two that stayed within 2.4 Å of it and left the other atoms on theirs. Any structure in which whole planes of the film had slid was set aside, even if lower, since these values are for the unfaulted film. The guest may be lower between the atoms, on top of the face, or where a neighbour has filled the site, none of which is sought here, and nor is any barrier.", "known_errors": ["Our check against measurements, mostly quoted ones, had only lone atoms in pure metals, with no halogen and only two on a lattice site. It added the interstitials' zero-point energies. For the deepest H's energy against the enthalpy of solution in the bulk, in 14 cases (H), rev-vdW-DF2 was off by a mean 0.11 eV (24% of their mean size), and by 21% in the changes between them, which met our mark. The first figure is 42% in RPBE, 52% in BEEF-vdW and 23% in r²SCAN+rVV10. For the face's state against the deepest, beside the enthalpy of segregation, in 15 cases (C, S, Si and H), rev-vdW-DF2 was off by a mean 0.29 eV (23% of their mean size), and by 56% in the changes between them, which missed our mark. The first figure is 25% in RPBE, 25% in BEEF-vdW and 30% in r²SCAN+rVV10. Those on a lattice site were off by 0.70 eV (50%) and 0.75 eV (79%), against measurements that we had marked beforehand as weak.", "In random samples, the differences between a case's states and tops moved by a mean 0.01 eV (1% of their mean size) and at most 0.10 eV, in 174 cases, with two more k-points each way in rev-vdW-DF2. Lone atoms' formation energies then moved by a mean 0.01 eV (1% of their mean size) and at most 0.14 eV, in 171 cases. The Bader charges' grid wasn't tested.", "Our DFT code, a second code with its own datasets, differed on the energies between states and tops by a mean 0.02 eV (1% of their mean size) and at most 0.14 eV, in 122 cases, and in r²SCAN+rVV10 by a mean 0.02 eV (1% of their mean size) and at most 0.15 eV, in 122 cases. It didn't repeat the formation energies.", "On lattice sites, a larger slab moved those differences in rev-vdW-DF2 by a mean 0.11 eV (13% of their mean size) and at most 0.53 eV, in 18 cases, and the formation energies by a mean 0.09 eV (5% of their mean size) and at most 0.59 eV, in 20 cases.", "Between the atoms, a larger slab moved those differences in rev-vdW-DF2 by a mean 0.08 eV (4% of their mean size) and at most 0.37 eV, in 9 cases, and the formation energies by a mean 0.05 eV (4% of their mean size) and at most 0.20 eV, in 9 cases.", "With three times the starts, on the same potential, 1 of 119 states and 1 of 15 tops were new or over 0.05 eV lower."], "sites": [{"site_under_the_outermost_atoms_Å": 0.0, "the_guest_lies": "in the site", "formation_energy_eV": {"rev-vdW-DF2": 1.03, "RPBE": 0.91, "BEEF-vdW": 0.94, "r²SCAN+rVV10": 1.17, "range": "0.26 eV, 26% of their mean size", "signs": "agree"}, "energy_over_that_at_5.0_Å_eV": {"rev-vdW-DF2": 0.27, "RPBE": 0.28, "BEEF-vdW": 0.09, "r²SCAN+rVV10": 0.47, "range": "0.38 eV, 137% of their mean size", "signs": "agree"}, "in_rev-vdW-DF2": {"move_off_the_site_Å": 0.08, "height_over_the_clean_face's_outermost_atoms_Å": 0.08, "nearest_neighbours_Å": {"Si": [2.48], "Ti": [2.48, 2.53, 2.59, 2.64, 2.82]}, "bader_charge_e": -1.52, "largest_move_of_a_film_atom_Å": 0.11, "it_and_its_neighbours_Å": "Ir 0.00 0.00 0.08; Si 0.93 2.16 -0.69; Ti -2.22 -0.99 -0.43; Ti 0.56 -2.30 -0.81; Ti 2.54 0.09 -0.43; Ti 0.05 0.14 -2.56; Ti -1.65 2.09 -0.85"}}, {"site_under_the_outermost_atoms_Å": 0.7, "the_guest_lies": "in the site", "formation_energy_eV": {"rev-vdW-DF2": 0.44, "RPBE": 0.33, "BEEF-vdW": 0.49, "r²SCAN+rVV10": 0.42, "range": "0.16 eV, 38% of their mean size", "signs": "agree"}, "energy_over_that_at_5.0_Å_eV": {"rev-vdW-DF2": -0.32, "RPBE": -0.3, "BEEF-vdW": -0.36, "r²SCAN+rVV10": -0.28, "range": "0.08 eV, 25% of their mean size", "signs": "agree"}, "in_rev-vdW-DF2": {"move_off_the_site_Å": 0.14, "height_over_the_clean_face's_outermost_atoms_Å": -0.8, "nearest_neighbours_Å": {"Ti": [2.44, 2.55, 2.55, 2.64, 2.65, 2.87], "Si": [2.45, 2.48]}, "bader_charge_e": -1.89, "largest_move_of_a_film_atom_Å": 0.09, "it_and_its_neighbours_Å": "Ir 0.00 0.00 -0.80; Ti 1.58 -1.81 -0.37; Si -2.26 0.47 0.03; Si 0.21 1.69 -2.59; Ti 2.25 1.21 -0.82; Ti -1.54 -2.04 -0.78; Ti -0.66 2.52 -0.41; Ti 0.87 -0.84 -3.16; Ti -2.11 0.49 -2.69"}}, {"site_under_the_outermost_atoms_Å": 3.4, "the_guest_lies": "in the site", "formation_energy_eV": {"rev-vdW-DF2": 0.6, "RPBE": 0.48, "BEEF-vdW": 0.71, "r²SCAN+rVV10": 0.53, "range": "0.23 eV, 40% of their mean size", "signs": "agree"}, "energy_over_that_at_5.0_Å_eV": {"rev-vdW-DF2": -0.16, "RPBE": -0.15, "BEEF-vdW": -0.14, "r²SCAN+rVV10": -0.17, "range": "0.03 eV, 19% of their mean size", "signs": "agree"}, "in_rev-vdW-DF2": {"move_off_the_site_Å": 0.07, "height_over_the_clean_face's_outermost_atoms_Å": -3.33, "nearest_neighbours_Å": {"Si": [2.41, 2.44], "Ti": [2.5, 2.51, 2.58, 2.58, 2.61, 2.82, 2.82]}, "bader_charge_e": -2.06, "largest_move_of_a_film_atom_Å": 0.07, "it_and_its_neighbours_Å": "Ir 0.00 0.00 -3.33; Si -0.87 -2.11 -2.55; Si 1.58 -0.90 -4.95; Ti 0.02 -0.15 -0.83; Ti -0.54 2.36 -2.67; Ti -2.57 -0.08 -3.10; Ti -0.10 1.15 -5.64; Ti 2.39 1.03 -3.14; Ti -0.75 -2.02 -5.14; Ti 1.74 -2.12 -2.65"}}, {"site_under_the_outermost_atoms_Å": 5.0, "the_guest_lies": "in the site", "formation_energy_eV": {"rev-vdW-DF2": 0.76, "RPBE": 0.63, "BEEF-vdW": 0.85, "r²SCAN+rVV10": 0.7, "range": "0.22 eV, 30% of their mean size", "signs": "agree"}, "in_rev-vdW-DF2": {"move_off_the_site_Å": 0.14, "height_over_the_clean_face's_outermost_atoms_Å": -4.86, "nearest_neighbours_Å": {"Si": [2.42, 2.43], "Ti": [2.53, 2.55, 2.57, 2.64, 2.65, 2.74, 2.82]}, "bader_charge_e": -2.01, "largest_move_of_a_film_atom_Å": 0.12, "it_and_its_neighbours_Å": "Ir 0.00 0.00 -4.86; Si 2.18 -0.59 -5.74; Si -0.24 -1.85 -3.31; Ti -1.64 1.77 -5.59; Ti 1.55 2.01 -5.18; Ti -0.97 0.70 -2.58; Ti -2.27 -1.31 -5.11; Ti 0.09 -0.12 -7.50; Ti 2.01 -0.58 -3.09; Ti 0.62 -2.65 -5.60"}}], "run_times": ["rev-vdW-DF2 single points on a crystal at several volumes in VASP, 3 runs (1 to 8 atoms): 359 to 549 s each on 16 vCPUs (AMD EPYC, Intel Xeon).", "RPBE single points on a crystal at several volumes in VASP, 3 runs (1 to 8 atoms): 23 to 211 s each on 16 vCPUs (AMD EPYC, Intel Xeon).", "BEEF-vdW single points on a crystal at several volumes in VASP, 3 runs (1 to 8 atoms): 226 to 566 s each on 16 vCPUs (AMD EPYC, Intel Xeon).", "r²SCAN+rVV10 single points on a crystal at several volumes in VASP, 3 runs (1 to 8 atoms): 80 to 863 s each on 16 vCPUs (AMD EPYC).", "a search with the learned potential PET-MAD, 5 runs (80 atoms): 54 to 83 s each on 16 vCPUs (AMD EPYC).", "rev-vdW-DF2 relaxation of a slab in VASP, with the learned potential PET-MAD choosing the steps, 6 runs (80 atoms): 752 to 1,377 s each on 16 vCPUs (AMD EPYC, Intel Xeon).", "rev-vdW-DF2 single point on a slab in VASP, with Bader's charges by critic2, 5 runs (80 atoms): 956 to 4,116 s each on 16 vCPUs (AMD EPYC, Intel Xeon).", "RPBE, BEEF-vdW and r²SCAN+rVV10 single points on a slab in VASP, 5 runs (80 atoms): 5,043 to 6,757 s each on 16 vCPUs (AMD EPYC, Intel Xeon).", "rev-vdW-DF2 test for spin in VASP, 5 runs (80 atoms): 1,394 to 5,555 s each on 16 vCPUs (AMD EPYC, Intel Xeon)."]}